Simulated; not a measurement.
{"formula": "Sc3HfRh2", "space_group": "Pmc2_1", "property": "orbital make-up of the electronic states", "method": {"name": "r²SCAN, with Löwdin's projections of the states", "program": "our DFT code", "known_error": "In our tests on 61 crystals, our DFT code and VASP agreed within 0.05 eV on a centre and 1 point on a share nine times in ten, but another choice of orbitals often changes a share by 10 to 60% of itself, and typically moves a centre by 0.1 eV, or by 0.3 for an early metal's d and 0.7 for a metal's p."}, "notes": ["Our DFT code projects the states on free atoms' orbitals, made orthogonal by Löwdin's method, and our own script averages over energy, so counts and shares are approximate.", "A shell's centre is the mean energy of the middle 80% of its filled states, over all its element's atoms, and its marks are the means around their 10% and 90% points. Its count includes its share of the bonds, so a formally empty shell has one too.", "Energies are from the Fermi level, and states are counted down to −12 eV, or −17 for Sc 3d and Hf 5d. A shell may have gaps between its marks, so its centre is a mean and needn't be a level. Weight in a distant band can pull a mark far out, and the centre too.", "Densities of states are of both spins, and are converged to about 5%, except beside narrow peaks and in dips. Those at the Fermi level are averaged over about 0.1 eV, so beside a steep edge they take in its tail.", "The rest of the states lies in shells that aren't named, such as most elements' outer s, or in no orbital, as between the atoms. Most metals' empty p shells aren't projected on, so their neighbours' counts and shares take in part of that weight.", "The d shell of Sc is wide enough to take in part of the neighbours' states, so its weight in the filled states and at the Fermi level can be too high.", "These states are calculated without spin–orbit coupling, which would split Hf 5d."], "values": {"filled_shells": {"Sc 3d": {"electrons_per_atom": 1.8, "centre_eV": -1.76, "lower_mark_eV": -3.5, "upper_mark_eV": -0.2}, "Hf 5d": {"electrons_per_atom": 2.9, "centre_eV": -2.03, "lower_mark_eV": -3.7, "upper_mark_eV": -0.2}, "Rh 4d": {"electrons_per_atom": 8.4, "centre_eV": -2.83, "lower_mark_eV": -3.6, "upper_mark_eV": -2.0}}, "states_at_the_fermi_level_per_eV_per_atom": 0.85, "mean_states_per_eV_per_atom_in_ranges_from_the_fermi_level": {"−1.5 to 0 eV": 0.65, "−0.3 to 0 eV": 1.13, "0 to 0.3 eV": 0.82, "0 to 1.5 eV": 0.83}, "shares_at_the_fermi_level_percent": {"Sc 3d": 50, "Hf 5d": 19, "Rh 4d": 9, "the rest": 21}, "states_at_the_fermi_level_per_eV_per_atom_of_its_element": {"Sc 3d": 0.85, "Hf 5d": 0.98, "Rh 4d": 0.23}}, "structure": {"cell": {"a": 4.489, "b": 8.147, "c": 6.433}, "sites": [["Sc", "2a", 0, 0.0803, 0], ["Sc", "2a", 0, 0.3291, 0.3697], ["Sc", "2b", 0.5, 0.1691, 0.6616], ["Hf", "2b", 0.5, 0.4264, 0.0288], ["Rh", "2a", 0, 0.3484, 0.7866], ["Rh", "2b", 0.5, 0.1639, 0.2471]], "relaxed_in": "r²SCAN", "starting_structure": "a calculated one from the Alexandria database"}, "ground_state": {"method": "r²SCAN", "program": "our DFT code", "energy_above_hull_meV_per_atom": 51, "magnetic_order": "none"}, "notes_on_the_results": {"notes": ["Within 1.5 eV of the Fermi level the density of states, per eV and atom and averaged over about 0.1 eV, is highest (1.39) at +1.35 eV. Within 1.5 eV of the Fermi level it is lowest (0.36) at −1.15 eV."]}, "run_times": {"this_property": ["Our DFT code, r²SCAN single point with density of states (12 atoms, 240 k-points, 1,200-point k-mesh for the density of states): 60 s on 16 vCPUs (AMD EPYC)."]}}